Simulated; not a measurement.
{"formula": "Ag2IrF7", "space_group": "C2/c", "property": "relaxed structure and formation energy", "method": {"name": "r²SCAN", "program": "our DFT code", "known_error": "On oxides and halides in our tests, it missed measured formation enthalpies by 0.07 eV per atom and volumes by 1% on average. Its competing phases and elements may have used any of our builds. Put on one zero, their energies agreed within 0.13 meV per atom in nine of ten, but about one magnetic run in fifty ended in another state."}, "notes": ["The values with spin–orbit coupling rest on a further run, with no atom moved. All the others leave it out. In our tests on six compounds, our DFT code and VASP differed by 0.01 eV per atom on average in the coupling's effect on the formation energy.", "The hull is built from a list of measured and predicted phases of these elements, in the same method. Most of those were relaxed by a learned potential and then loosely by DFT, which in a few left the potential's cell as it was.", "In our tests the cohesive energies of 22 transition metals missed by 0.4 eV per atom on average, and a compound carries its elements' errors in proportion.", "A label such as F1 counts that element's sites, in the structure's order.", "The formation energy is relative to fcc Ag, fcc Ir and F₂ molecules.", "Our list of phases has no other structure of this formula, so none was compared.", "r²SCAN puts Cu's and Ag's filled d levels too high, so such a compound's gap is typically 1 to 2 eV too narrow, and can close."], "structure": {"cell": {"a": 13.072, "b": 6.235, "c": 9.018, "beta": 131.13}, "sites": [["Ag", "8f", 0.1931, 0.0799, 0.2747], ["Ir", "4e", 0, 0.6238, 0.25], ["F", "4e", 0, 0.9335, 0.25], ["F", "8f", 0.0944, 0.3537, 0.0314], ["F", "8f", 0.1178, 0.3688, 0.361], ["F", "8f", 0.1594, 0.3005, 0.7852]], "relaxed_in": "r²SCAN", "before_relaxation": {"source": "a calculated one from the Alexandria database", "space_group": "C2/c", "cell": {"a": 13.329, "b": 6.363, "c": 9.266, "beta": 130.87}, "sites": [["Ag", "8f", 0.1967, 0.0873, 0.2823], ["Ir", "4e", 0, 0.6325, 0.25], ["F", "4e", 0, 0.9405, 0.25], ["F", "8f", 0.1002, 0.3469, 0.0293], ["F", "8f", 0.1175, 0.3782, 0.3551], ["F", "8f", 0.1521, 0.2932, 0.768]]}}, "values": {"formation_energy_eV_per_atom": -1.448, "energy_above_hull_meV_per_atom": 70, "cohesive_energy_eV_per_atom": 3.35, "band_gap_eV": 1.18, "gap_is_direct": false, "least_direct_gap_eV": 1.22, "density_g_per_cm3": 6.49, "volume_Å3_per_atom": 13.84, "magnetic_order": "none", "formation_energy_with_spin_orbit_eV_per_atom": -1.469, "band_gap_with_spin_orbit_eV": 1.19, "least_direct_gap_with_spin_orbit_eV": 1.23, "dimensions_of_bonding": 3, "is_polar": false, "nearest_neighbours_Å": {"Ir–F": 1.93, "Ag–F": 2.38}, "neighbours": {"Ag": "7 F at 2.38 to 2.55 Å", "Ir": "7 F (1 at 1.93, 2 at 1.95 and 4 at 1.97 Å)", "F1": "1 Ir at 1.93 Å and 2 Ag at 2.55 Å", "F2": "1 Ir at 1.97 Å and 2 Ag at 2.38 and 2.52 Å", "F3": "1 Ir at 1.97 Å and 2 Ag at 2.41 and 2.51 Å", "F4": "1 Ir at 1.95 Å and 2 Ag at 2.43 and 2.44 Å"}, "shortest_distances_of_other_pairs_Å": {"Ag–Ag": 3.61, "Ag–Ir": 3.67}, "lowest_mixture_of_other_formulas": [{"formula": "AgIrF6", "space_group": "R-3", "share_of_atoms": 0.533, "formation_energy_eV_per_atom": -1.606, "structure_is_from": "OQMD"}, {"formula": "Ag6IrF12", "space_group": "R-3", "share_of_atoms": 0.317, "formation_energy_eV_per_atom": -1.383, "structure_is_from": "OQMD"}, {"formula": "Ag2IrF6", "space_group": "P4_2/mnm", "share_of_atoms": 0.15, "formation_energy_eV_per_atom": -1.488, "structure_is_from": "OQMD"}], "energy_above_that_mixture_meV_per_atom": 70}, "notes_on_the_results": {"notes": ["DFT reaches this structure both by itself and after a learned potential has taken the relaxation's first steps. No distortion of lower symmetry was looked for, except any that an order of spins or orbitals brings, so the crystal may be unstable against one.", "Through its 7 F, Ag shares edges with 3 Ag and 2 Ir, and corners with 1 Ag and 3 Ir. Through its 7 F, Ir shares edges with 4 Ag, and corners with 6 Ag.", "No lower state came from starting with parallel or opposed spins.", "The band gap is indirect, from a point near k = (0.52, 0.01, 0.12) to a point near k = (0.17, 0, −0.33). The least direct gap lies at a point near k = (0.23, 0, 0.13). Here k is in the reciprocal axes of the conventional cell."]}, "run_times": {"relaxation_and_ground_state": ["The learned potential PET-MAD, first guess at the structure, which DFT may not use (20 atoms): 15 s on 4 vCPUs (AMD EPYC).", "Our DFT code, r²SCAN single point, 5 runs (20 atoms): from 7 s (24 k-points, light settings) to 14 s (36 k-points, spin-polarised) on 4 vCPUs (AMD EPYC), summing to 54 s.", "Our DFT code, r²SCAN single point (20 atoms, 144 k-points): 8 s on 16 vCPUs (AMD EPYC).", "Our DFT code, r²SCAN relaxation, 2 runs (20 atoms): 9 s (24 k-points, 7 steps) and 11 s (36 k-points, 8 steps) on 16 vCPUs.", "Our DFT code, r²SCAN single point with band energies, 2 runs (20 atoms, 36 k-points): 10 s (bands at 51 k-points) and 19 s (bands at 88 k-points) on 16 vCPUs (AMD EPYC).", "Our DFT code, r²SCAN single point with band energies (20 atoms, 36 k-points, bands at 15 k-points): 12 s on 4 vCPUs (AMD EPYC).", "Our DFT code, r²SCAN+SOC single point with band energies (20 atoms, 24 k-points, bands at 15 k-points): 11 s on 16 vCPUs (AMD EPYC).", "Together these used 24 vCPU-minutes."]}}